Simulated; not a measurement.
{"formula": "VBrCl", "space_group": "P3m1", "property": "relaxed structure and formation energy", "method": {"name": "r²SCAN+U+rVV10 (U = 1 eV on V)", "program": "dft", "known_error": "On oxides and halides with a U in our tests, it missed measured formation enthalpies by 0.03 eV per atom and volumes by 2% on average. Its competing phases and elements may have used any of our builds. Put on one zero, their energies agreed within 0.13 meV per atom in nine of ten, but about one magnetic run in fifty ended in another state."}, "notes": ["A learned potential took the relaxation's first steps, and DFT finished it. No distortion of lower symmetry was looked for, except any that an order of spins or orbitals brings, so the crystal may be unstable against one.", "The hull is built from a list of measured and predicted phases of these elements, in the same method. Most of those were relaxed by a learned potential and then loosely by DFT, which in a few left the potential's cell as it was.", "The energies of the metals with a U, and of O₂, F₂ and Cl₂, each have a shift that is fitted to measured formation enthalpies.", "The formation energy is relative to V's fitted energy, solid Br₂ and Cl₂'s fitted energy.", "Our list of phases has no other structure of this formula, so none was compared.", "Its gap is called direct or indirect in the zone of the magnetic cell, which is 4 times as large as the crystal's primitive cell and folds its bands.", "In our tests on five chlorides and bromides, the gap in r²SCAN with a U was up to 1.5 eV too narrow.", "r²SCAN+U+rVV10 can choose the wrong magnetic order, or give one to a crystal that really has none."], "caution": "Some of these results are doubtful; see the notes after them.", "values": {"formation_energy_eV_per_atom": -1.406, "energy_above_hull_meV_per_atom": 10, "band_gap_eV": 3.15, "gap_is_direct": true, "least_direct_gap_eV": 3.15, "density_g_per_cm3": 3.91, "volume_Å3_per_atom": 23.53, "magnetic_order": "antiferromagnetic", "kind_of_order_is_decided_in_this_method": true, "net_moment_μB_per_formula_unit": 0.0, "dimensions_of_bonding": 2, "is_polar": true, "nearest_neighbours_Å": {"V–Cl": 2.52, "V–Br": 2.63}, "neighbours": {"V": "3 Cl at 2.52 Å and 3 Br at 2.63 Å [VCl₃Br₃ octahedron]", "Br": "3 V at 2.63 Å", "Cl": "3 V at 2.52 Å"}, "shortest_distances_of_other_pairs_Å": {"V–V": 3.68}, "lowest_mixture_of_other_formulas": [{"formula": "VBr2", "space_group": "P-3m1", "share_of_atoms": 0.5, "formation_energy_eV_per_atom": -1.209, "structure_is_from": "the Materials Project"}, {"formula": "VCl2", "space_group": "P-3m1", "share_of_atoms": 0.5, "formation_energy_eV_per_atom": -1.623, "structure_is_from": "the Materials Project"}], "energy_above_that_mixture_meV_per_atom": 10}, "structure": {"cell": {"a": 3.684, "c": 6.004}, "sites": [["V", "1a", 0, 0, 0], ["Br", "1b", "1/3", "2/3", 0.2568], ["Cl", "1c", "2/3", "1/3", 0.7759]], "relaxed_in": "r²SCAN+U+rVV10 (U = 1 eV on V)", "before_relaxation": {"source": "a calculated one from the Alexandria database", "space_group": "P3m1", "cell": {"a": 3.743, "c": 6.45}, "sites": [["V", "1a", 0, 0, 0], ["Br", "1b", "1/3", "2/3", 0.2313], ["Cl", "1c", "2/3", "1/3", 0.8005]]}}, "notes_on_the_results": {"notes": ["Through its 3 Br and 3 Cl, V shares edges with 6 V.", "The strongest bonds, judged by their lengths, form layers, and the shortest contact between those is Br–Cl at 3.77 Å.", "A non-collinear magnetic order, of which none was calculated, is likely to be lower.", "In its magnetic order, a distortion strains the crystal by up to 0.6% and shifts atoms by up to 0.03 Å, which is averaged out in the structure that is given.", "Occupations of the d shells' natural orbitals, out of 1 for each spin, with U = 1 eV on V: V, majority 0.99 × 3, 0.17 × 2 and minority 0.13 × 2, 0.03 × 3."]}, "run_times": {"relaxation_and_ground_state": ["The learned potential PET-OMat, first guess at the structure, which DFT may not use (3 atoms): 8 s on 4 vCPUs (AMD EPYC).", "r²SCAN+U+rVV10 single point, 16 runs: from 4 s (3 atoms, 108 k-points, light settings) to 19 s (12 atoms, 48 k-points, spin-polarised, light settings) on 4 vCPUs (Intel Xeon), summing to 2.9 min.", "r²SCAN+U+rVV10 single point (12 atoms, 48 k-points, spin-polarised, light settings): 14 s on 16 vCPUs (Intel Xeon).", "r²SCAN+U+rVV10 relaxation, 2 runs (3 atoms, 144 k-points, spin-polarised): 11 s (2 steps) and 17 s (8 steps) on 4 vCPUs (Intel Xeon).", "r²SCAN+U+rVV10 relaxation, 6 runs (spin-polarised): from 8 s (3 atoms, 700 k-points, 2 steps) to 34 s (12 atoms, 288 k-points, 2 steps) on 16 vCPUs, summing to 99 s.", "r²SCAN+U+rVV10 single point with band energies, 3 runs (12 atoms, 288 k-points, spin-polarised): from 14 s (bands at 31 k-points) to 58 s (bands at 78 k-points) on 16 vCPUs, summing to 1.8 min.", "Together these used 73 vCPU-minutes."]}}